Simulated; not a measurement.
{"formula": "SnP2O6", "space_group": "Pbca", "property": "band gap", "method": {"name": "HSE06, without phonons or spin–orbit coupling, but for the values that name the coupling", "program": "dft", "known_error": "In our tests on crystals other than halides to which it gave 4 to 6 eV, HSE06 missed 14 measured band gaps by 0.4 eV on average, nearly always too narrow, and 28 edges of absorption by as much, either way."}, "notes": ["The change that spin–orbit coupling makes to the gap is from HSE06 made self-consistent with it."], "structure": {"cell": {"a": 7.329, "b": 9.11, "c": 16.162}, "sites": [["Sn", "8c", 0.0448, 0.0045, 0.1878], ["P", "8c", 0.115, 0.7024, 0.0793], ["P", "8c", 0.2306, 0.7434, 0.9103], ["O", "8c", 0.0711, 0.6551, 0.4007], ["O", "8c", 0.0951, 0.1576, 0.4323], ["O", "8c", 0.1309, 0.6337, 0.5866], ["O", "8c", 0.1918, 0.6118, 0.1474], ["O", "8c", 0.2005, 0.6512, 0.9937], ["O", "8c", 0.2246, 0.1396, 0.8424]], "relaxed_in": "r²SCAN+rVV10", "starting_structure": "a calculated one from the Materials Project"}, "values": {"band_gap_eV": 4.87, "gap_type": "direct", "valence_top_at": "Γ", "conduction_bottom_at": "Γ", "least_direct_gap_eV": 4.87, "band_gap_with_spin_orbit_eV": 4.85, "least_direct_gap_with_spin_orbit_eV": 4.85}, "ground_state": {"method": "r²SCAN+rVV10", "program": "dft", "energy_above_hull_meV_per_atom": 23, "band_gap_eV": 4.06, "band_gap_with_spin_orbit_eV": 4.05, "magnetic_order": "none"}, "run_times": {"this_property": ["HSE06 single point with band energies (72 atoms, 6 k-points, bands at 6 k-points): 58 s on 32 vCPUs (AMD EPYC).", "HSE06 single point (72 atoms, 4 k-points): 22 s on 32 vCPUs (AMD EPYC).", "HSE06+SOC single point (72 atoms, 4 k-points): 2.4 min on 32 vCPUs (AMD EPYC).", "Together these used 2.0 vCPU-hours."]}}